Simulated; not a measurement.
{"formula": "AgBiSn2Se4", "space_group": "P2/m", "property": "orbital make-up of the electronic states", "method": {"name": "r²SCAN+rVV10, with Löwdin's projections of the states", "program": "our DFT code", "known_error": "In our tests on 61 crystals, our DFT code and VASP agreed within 0.05 eV on a centre and 1 point on a share nine times in ten, but another choice of orbitals often changes a share by 10 to 60% of itself, and typically moves a centre by 0.1 eV, or by 0.3 for an early metal's d and 0.7 for a metal's p."}, "notes": ["Our DFT code projects the states on free atoms' orbitals, made orthogonal by Löwdin's method, and our own script averages over energy, so counts and shares are approximate.", "A shell's centre is the mean energy of the middle 80% of its filled states, over all its element's atoms, and its marks are the means around their 10% and 90% points. Its count includes its share of the bonds, so a formally empty shell has one too.", "Energies are from the Fermi level, and states are counted down to −12 eV, or −17 for Bi 6s, Bi 6p, Sn 5s, Sn 5p and Se 4p. A shell may have gaps between its marks, so its centre is a mean and needn't be a level. Weight in a distant band can pull a mark far out, and the centre too.", "Densities of states are of both spins, and are converged to about 5%, except beside narrow peaks and in dips. Those at the Fermi level are averaged over about 0.1 eV, so beside a steep edge they take in its tail.", "The rest of the states lies in shells that aren't named, such as most elements' outer s, or in no orbital, as between the atoms. Most metals' empty p shells aren't projected on, so their neighbours' counts and shares take in part of that weight.", "These states are calculated without spin–orbit coupling, which would split Bi 6p, Se 4p and Sn 5p.", "The remaining notes are on the crystal's structure and ground state.", "r²SCAN+rVV10 puts Cu's and Ag's filled d levels too high, so such a compound's gap is typically 0.6 to 1.1 eV too narrow, and can close."], "structure": {"cell": {"a": 7.161, "b": 4.203, "c": 7.193, "beta": 109.11}, "sites": [["Ag", "1a", 0, 0, 0], ["Bi", "1f", 0, 0.5, 0.5], ["Sn", "1e", 0.5, 0.5, 0], ["Sn", "1g", 0.5, 0, 0.5], ["Se", "2m", 0.2427, 0, 0.7581], ["Se", "2n", 0.243, 0.5, 0.2423]], "relaxed_in": "r²SCAN+rVV10", "starting_structure": "a calculated one from the Alexandria database"}, "values": {"filled_shells": {"Ag 4d": {"electrons_per_atom": 9.9, "centre_eV": -3.78, "lower_mark_eV": -4.6, "upper_mark_eV": -2.3}, "Bi 6s": {"electrons_per_atom": 1.9, "centre_eV": -11.23, "lower_mark_eV": -14.5, "upper_mark_eV": -5.2}, "Bi 6p": {"electrons_per_atom": 2.4, "centre_eV": null, "lower_mark_eV": null, "upper_mark_eV": -1.3}, "Sn 5s": {"electrons_per_atom": 1.9, "centre_eV": -6.17, "lower_mark_eV": -9.1, "upper_mark_eV": -0.9}, "Sn 5p": {"electrons_per_atom": 1.7, "centre_eV": null, "lower_mark_eV": null, "upper_mark_eV": -1.6}, "Se 4p": {"electrons_per_atom": 4.6, "centre_eV": -3.37, "lower_mark_eV": -6.3, "upper_mark_eV": -1.2}}, "states_at_the_fermi_level_per_eV_per_atom": 0.085, "mean_states_per_eV_per_atom_in_ranges_from_the_fermi_level": {"−1.5 to 0 eV": 0.38, "−0.3 to 0 eV": 0.26, "0 to 0.3 eV": 0.053, "0 to 1.5 eV": 0.3}, "shares_at_the_fermi_level_percent": {"Se 4p": 43, "Bi 6p": 15, "Sn 5s": 15, "Sn 5p": 14, "Ag 4d": 5, "the rest": 8}, "states_at_the_fermi_level_per_eV_per_atom_of_its_element": {"Ag 4d": 0.037, "Bi 6s": 0.002, "Bi 6p": 0.1, "Sn 5s": 0.051, "Sn 5p": 0.046, "Se 4p": 0.072}}, "ground_state": {"method": "r²SCAN+rVV10", "program": "our DFT code", "energy_above_hull_meV_per_atom": 49, "magnetic_order": "none"}, "notes_on_the_results": {"notes": ["Part of Bi 6p lies far down, among the s bands, which pull its lower mark down to −11.4 eV, and can pull its centre too, which comes out at −4.53 eV, so neither is given as a value.", "Part of Sn 5p lies far down, among the s bands, which pull its lower mark down to −13.5 eV, and can pull its centre too, which comes out at −4.75 eV, so neither is given as a value.", "Within 1.5 eV of the Fermi level the density of states, per eV and atom and averaged over about 0.1 eV, is highest (0.57) at −1.25 eV. Within 1.5 eV of the Fermi level it is lowest (0.048) at +0.10 eV.", "The remaining notes are on the crystal's structure and ground state.", "Spin–orbit coupling takes the ground state's density of states at the Fermi level from 0.08 to 0.11 per eV per atom."]}, "run_times": {"this_property": ["Our DFT code, r²SCAN+rVV10 single point with density of states (8 atoms, 324 k-points, 1,600-point k-mesh for the density of states): 32 s on 16 vCPUs (AMD EPYC)."]}}